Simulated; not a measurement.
{"formula": "ScRh2Sn", "space_group": "I4/mmm", "property": "plasma frequency and Fermi velocity", "method": {"name": "r²SCAN", "program": "The DFT code and BoltzTraP2 26.3.1", "known_error": "In our tests on 28 metals, its plasma frequencies missed the measured ones by 13% in the median and were mostly too high, most of all in the magnets Fe and FeSn, at 1.7 and 2.6 times the measured."}, "notes": ["BoltzTraP2 interpolated the bands from 652 irreducible k-points. The sums over the Fermi surface are at 300 K, without spin–orbit coupling. The plasma frequency is Drude's, unscreened. All electrons are taken to have one mean free path λ, which isn't calculated. Correlations that make electrons heavier are left out."], "structure": {"cell": {"a": 4.338, "c": 6.962}, "sites": [["Sc", "2a", 0, 0, 0], ["Rh", "4d", 0, 0.5, 0.25], ["Sn", "2b", 0, 0, 0.5]], "relaxed_in": "r²SCAN", "starting_structure": "a calculated one from the Open Quantum Materials Database"}, "values": {"plasma_frequency_eV": 4.8, "rms_fermi_velocity_1e5_m_per_s": 7.0, "resistivity_times_mean_free_path_1e-16_ohm_m2": 15.2, "lowest_plasma_frequency_eV": 2.57, "highest_plasma_frequency_eV": 7.48, "resistivity_times_mean_free_path_along_best_axis_1e-16_ohm_m2": 6.5, "resistivity_times_mean_free_path_along_worst_axis_1e-16_ohm_m2": 46.3}, "ground_state": {"method": "r²SCAN", "program": "dft", "energy_above_hull_meV_per_atom": 0, "magnetic_order": "none"}, "notes_on_the_results": {"notes": ["The plasma frequency is 2.57 eV in the ab plane and 7.48 along c, with a root mean square of 4.80. On their own k-mesh, these sums have 0.30 states per eV and atom at the Fermi level.", "The resistivity times λ is 46.3 × 10⁻¹⁶ Ω m² in the ab plane and 6.50 along c, with a harmonic mean of 15.2."]}, "run_times": {"this_property": ["r²SCAN single point with band energies, 5 runs (4 atoms, 9×9×9 k-mesh): from 9 s (bands at 114 k-points) to 16 s (bands at 652 k-points) on 4 vCPUs (AMD EPYC), summing to 64 s.", "BoltzTraP2, band interpolation and Boltzmann transport, 3 runs (4 atoms, 4 bands): from 10 s (114 irreducible k-points) to 12 s (652 irreducible k-points) on 4 vCPUs (Intel Xeon), summing to 32 s.", "Together these used 6.4 vCPU-minutes."]}}